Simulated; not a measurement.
{"formula": "Na3ZrV2Se6", "space_group": "C2/m", "property": "magnetic ground state among collinear orders", "method": {"name": "r²SCAN", "program": "dft", "known_error": "On insulators without a U in our tests, it told rightly whether a magnet has a net moment or is an antiferromagnet in 124 of 135, missed measured ordered moments by 0.4 μB on average, and gave an order to 9 of 22 that really have none. Its competing phases and elements may have used any of our builds. Put on one zero, their energies agreed within 0.13 meV per atom in nine of ten, but about one magnetic run in fifty ended in another state."}, "notes": ["The moments are spins alone, and a site's is that within a sphere whose radius is about 0.4 of its atom's shortest bond.", "A label such as Se2 counts that element's sites, in the structure's order."], "caution": "Some of these results are doubtful; see the notes after them.", "structure": {"cell": {"a": 6.553, "b": 11.502, "c": 7.273, "beta": 107.7}, "sites": [["Na", "2a", 0, 0, 0], ["Na", "4g", 0, 0.3369, 0], ["Zr", "2d", 0, 0.5, 0.5], ["V", "4h", 0, 0.1721, 0.5], ["Se", "4i", 0.2287, 0, 0.7116], ["Se", "8j", 0.244, 0.3308, 0.7177]], "relaxed_in": "r²SCAN", "starting_structure": "a calculated one from the Alexandria database"}, "values": {"magnetic_order": "antiferromagnetic", "kind_of_order_is_decided_in_this_method": true, "net_moment_μB_per_formula_unit": 0.0, "site_moments_μB": {"V": [2.14, -2.14], "Se2": [0.04, -0.04, 0.0]}, "list_of_orders_from_another_structure_or_filling": [{"order": "parallel spins", "energy_meV_per_magnetic_atom": 0}, {"order": "spins opposed in none of the V–V pairs at 3.82 Å, none at 3.84 Å and all at 7.22 Å", "energy_meV_per_magnetic_atom": 3.5}, {"order": "spins opposed in half of the V–V pairs at 3.82 Å, none at 3.84 Å and 3/4 at 7.22 Å", "energy_meV_per_magnetic_atom": 8.4}, {"order": "the ground state's order (spins opposed in half of the V–V pairs at 3.82 Å, none at 3.84 Å and 1/4 at 7.22 Å)", "energy_meV_per_magnetic_atom": 9.1}, {"order": "spins opposed in all of the V–V pairs at 3.82 Å, none at 3.84 Å and half at 7.22 Å", "energy_meV_per_magnetic_atom": 18.8}]}, "ground_state": {"method": "r²SCAN", "program": "dft", "energy_above_hull_meV_per_atom": 0}, "notes_on_the_results": {"notes": ["By their coarse meshes of k-points, the list's energies can be several meV off.", "The runs in the list of orders had another structure, spin state or filling of the orbitals than the ground state, so their energies don't measure the coupling of its spins.", "Spins are opposed in half of the V–V pairs at 3.73 Å and in none at 3.96 Å. The spins form (110) layers 1.9 to 3.6 Å apart, two up and two down.", "This is the lowest state found from 14 collinear starts. The list's distances and energies, per V, are from rougher runs with fewer k-points, on the structure to which parallel spins first relaxed. With the two compared states relaxed and with the full k-points, this state lies 2.0 meV per V below parallel spins. The list leaves out further states, from +9.5 up.", "Parallel spins gain 29 meV per V by a distortion that changes the crystal's symmetry, to which an opposed order led, and the comparison allows for that.", "In its magnetic order, a distortion strains the crystal by up to 0.8% and shifts atoms by up to 0.09 Å, which is averaged out in the structure that is given. Before that averaging, V has 6 Se at 2.58 to 2.68 Å.", "Without a U, the gap in r²SCAN of a compound with moments on an open d shell can be several times too narrow."]}}